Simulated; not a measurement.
{"formula": "KV3Sb5", "space_group": "P6/mmm", "property": "Bader charges", "method": {"name": "r²SCAN+rVV10, with Bader's analysis of the density", "program": "our DFT code", "known_error": "In our tests on over 100 crystals, our DFT code's and VASP's mean charges of an element differed by 0.01 e in the median, and by about 0.3 e at most, in perchlorates, where our DFT code's match a calculation with all the electrons."}, "notes": ["Sites are numbered by element in the order of the structure's list, and are given only where an element's atoms differ by 0.05 e or more.", "A Bader charge is not an oxidation state: in a salt it's usually smaller, and in an alloy it also counts how the atoms share the space.", "Our own script averages the atoms' charges, and gives any maximum of the density on a bond between two like atoms of a non-metal or metalloid to those atoms.", "Electrons between the atoms, as in an electride, count as an atom's unless the density has a maximum there.", "The values leave out spin–orbit coupling.", "The remaining notes are on the crystal's structure and ground state.", "A non-collinear magnetic order, of which none was calculated, may be lower.", "r²SCAN+rVV10 can give a metal moments that are too large, or that the real one lacks, and can choose the wrong order."], "caution": "The crystal's structure or ground state is in some doubt; see the notes after the results.", "values": {"mean_charges_e": {"K": 0.82, "V": 0.71, "Sb": -0.59}, "charges_of_unlike_sites_e": {"Sb1": -0.76, "Sb2": -0.55}, "mean_basin_volumes_Å3": {"K": 23.5, "V": 11.7, "Sb": 34.7}}, "structure": {"cell": {"a": 5.446, "c": 9.036}, "sites": [["K", "1a", 0, 0, 0], ["V", "3g", 0.5, 0, 0.5], ["Sb", "1b", 0, 0, 0.5], ["Sb", "4h", "1/3", "2/3", 0.2465]], "relaxed_in": "r²SCAN+rVV10", "starting_structure": "a calculated one from the Open Quantum Materials Database"}, "ground_state": {"method": "r²SCAN+rVV10", "program": "our DFT code", "energy_above_hull_meV_per_atom": 25, "magnetic_order": "ferrimagnetic", "kind_of_order_is_decided_in_this_method": false}, "notes_on_the_results": {"notes": ["The remaining notes are on the crystal's structure and ground state.", "The magnetic order is undecided, since most of the net moment is that of V spins, alone or in chains or layers, on which the other spins' couplings largely cancel, and no order was obtained that differs only in that these alternate.", "In its magnetic order, a distortion strains the crystal by up to 0.5% and shifts atoms by up to 0.01 Å, which is averaged out in the structure that is given."]}, "run_times": {"this_property": ["Our DFT code, r²SCAN+rVV10 single point with Bader charges (9 atoms, 384 k-points, spin-polarised): 37 s on 16 vCPUs (AMD EPYC)."]}}